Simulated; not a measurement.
{"formula": "Y4Sb2PTe", "space_group": "P2/m", "property": "electric field gradients and quadrupole couplings", "method": {"name": "r²SCAN+rVV10", "program": "dft", "known_error": "In our tests on 74 crystals, 83 quadrupole couplings of various elements lay typically 10% from the measured ones, and within 25% four times in five, though small ones can be far off."}, "notes": ["The gradients are for atoms at rest. Vzz is the tensor's principal value of largest size. A coupling is the size of eQVzz/h, for the isotope's tabulated quadrupole moment Q (Stone, IAEA, INDC(NDS)-0833, 2021). A site's number counts its element's sites in the structure's order.", "Spin–orbit coupling is left out, which can move the gradients at and beside Sb and Te. In our tests it moved some heavy elements' by next to nothing, and Bi's in Bi₂Se₃ by over half."], "caution": "Some of these results are doubtful; see the notes after them.", "structure": {"cell": {"a": 7.388, "b": 4.261, "c": 7.431, "beta": 109.36}, "sites": [["Y", "2m", 0.2639, 0, 0.769], ["Y", "2n", 0.2542, 0.5, 0.2341], ["Sb", "1a", 0, 0, 0], ["Sb", "1f", 0, 0.5, 0.5], ["P", "1e", 0.5, 0.5, 0], ["Te", "1g", 0.5, 0, 0.5]], "relaxed_in": "r²SCAN+rVV10", "starting_structure": "a calculated one from the Alexandria database"}, "values": {"sites": {"Y1": {"Vzz_1e21_V_per_m2": 1.4, "asymmetry": 0.04}, "Y2": {"Vzz_1e21_V_per_m2": -1.38, "asymmetry": 0.32}, "Sb1": {"Vzz_1e21_V_per_m2": 1.7, "asymmetry": 0.34, "Vzz_axis": "at 47° to its shortest bond (to Y)", "isotope": "121Sb", "quadrupole_coupling_size_MHz": 22.4, "highest_NQR_line_MHz": 6.57}, "Sb2": {"Vzz_1e21_V_per_m2": 2.49, "asymmetry": 0.27, "Vzz_axis": "at 77° to its shortest bond (to Y)", "isotope": "121Sb", "quadrupole_coupling_size_MHz": 32.7, "highest_NQR_line_MHz": 9.67}, "P": {"Vzz_1e21_V_per_m2": -0.59, "asymmetry": 0.05}, "Te": {"Vzz_1e21_V_per_m2": -3.83, "asymmetry": 0.27}}}, "ground_state": {"method": "r²SCAN+rVV10", "program": "dft", "energy_above_hull_meV_per_atom": 63, "magnetic_order": "none"}, "notes_on_the_results": {"notes": ["By Löwdin's projections, Sb1's p orbital along the axis of Vzz holds 1.33 electrons, and the two across it 1.33 each on average; Sb2's p orbital along the axis of Vzz holds 1.34 electrons, and the two across it 1.35 each on average. These counts move charge from anions to cations, so they compare only between sites with like neighbours, and to about 0.03 electron. In our tests an imbalance of under 0.2 electron followed the gradient poorly.", "At Y1, Y2, P and Te, a coarser mesh of k-points may change the gradient by up to a quarter, or by 0.04 × 10²¹ V/m² where it is small."]}, "run_times": {"this_property": ["r²SCAN+rVV10 single point with electric field gradients, 2 runs (8 atoms): 19 s (864 k-points) and 32 s (1,760 k-points) on 16 vCPUs (AMD EPYC).", "r²SCAN+rVV10 single point (8 atoms, 384 k-points): 16 s on 16 vCPUs (AMD EPYC).", "Together these used 18 vCPU-minutes."]}}